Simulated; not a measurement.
{"formula": "Nb2SnC", "space_group": "P6_3/mmc", "property": "electric field gradients and quadrupole couplings", "method": {"name": "r²SCAN", "program": "dft", "known_error": "In our tests on 74 crystals, 83 quadrupole couplings of various elements lay typically 10% from the measured ones, and within 25% four times in five, though small ones can be far off."}, "notes": ["The gradients are for atoms at rest. Vzz is the tensor's principal value of largest size. A coupling is the size of eQVzz/h, for the isotope's tabulated quadrupole moment Q (Stone, IAEA, INDC(NDS)-0833, 2021).", "Spin–orbit coupling is left out, which can move the gradients at and beside Sn. In our tests it moved some heavy elements' by next to nothing, and Bi's in Bi₂Se₃ by over half."], "caution": "Some of these results are doubtful; see the notes after them.", "structure": {"cell": {"a": 3.269, "c": 13.765}, "sites": [["Nb", "4f", "1/3", "2/3", 0.5823], ["Sn", "2c", "1/3", "2/3", 0.25], ["C", "2a", 0, 0, 0]], "relaxed_in": "r²SCAN", "starting_structure": "a calculated one from the Materials Project"}, "values": {"sites": {"Nb": {"Vzz_1e21_V_per_m2": 2.01, "asymmetry": 0.0, "Vzz_axis": "along c", "isotope": "93Nb", "quadrupole_coupling_size_MHz": 15.5, "highest_NQR_line_MHz": 2.59}, "Sn": {"Vzz_1e21_V_per_m2": -25.7, "asymmetry": 0.0}, "C": {"Vzz_1e21_V_per_m2": 0.08, "asymmetry": 0.0}}}, "ground_state": {"method": "r²SCAN", "program": "dft", "energy_above_hull_meV_per_atom": 0, "magnetic_order": "none"}, "notes_on_the_results": {"notes": ["By Löwdin's projections, Nb's d orbitals hold 4.21 electrons, and dxy + dx²−y² − (dxz + dyz)/2 − dz² is −0.05, with z along the axis of Vzz. These counts move charge from anions to cations, so they compare only between sites with like neighbours, and to about 0.03 electron. A positive imbalance makes Vzz more positive, but uneven p orbitals, which aren't counted, often outweigh it.", "At Sn and C, a coarser mesh of k-points may change the gradient by up to a quarter, or by 0.04 × 10²¹ V/m² where it is small."]}, "run_times": {"this_property": ["r²SCAN single point with electric field gradients (8 atoms, 3,750 k-points): 13 s on 16 vCPUs (AMD EPYC).", "r²SCAN single point with electric field gradients (8 atoms, 1,805 k-points): 7 s on 4 vCPUs (AMD EPYC).", "r²SCAN single point (8 atoms, 900 k-points): 7 s on 4 vCPUs (AMD EPYC).", "Together these used 4.4 vCPU-minutes."]}}